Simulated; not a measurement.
{"formula": "La2NiSn2", "space_group": "C2/m", "property": "electric field gradients and quadrupole couplings", "method": {"name": "r²SCAN", "program": "our DFT code", "known_error": "In our tests on 74 crystals, 83 quadrupole couplings of various elements lay typically 10% from the measured ones, and within 25% four times in five, though small ones can be far off."}, "notes": ["The gradients are for atoms at rest. Vzz is the tensor's principal value of largest size. A coupling is the size of eQVzz/h, for the isotope's tabulated quadrupole moment Q (Stone, IAEA, INDC(NDS)-0833, 2021). A site's number counts its element's sites in the structure's order.", "Spin–orbit coupling is left out, which can move the gradients at and beside Sn. In our tests it moved some heavy elements' by next to nothing, and Bi's in Bi₂Se₃ by over half.", "The gradient at Ni is less sure than the known error says. In our repeats of gradients over 0.3 × 10²¹ V/m² that passed our other checks, our DFT code's and VASP's sizes differed by over a quarter at 17 of 48 sites of Ni and 12 of 44 of Ir, against 4% of all others."], "caution": "Some of these results are doubtful; see the notes after them.", "values": {"sites": {"La1": {"Vzz_1e21_V_per_m2": -5.93, "asymmetry": 0.48, "Vzz_axis": "towards a neighbouring Sn", "isotope": "139La", "quadrupole_coupling_size_MHz": 29.5, "highest_NQR_line_MHz": 6.18}, "La2": {"Vzz_1e21_V_per_m2": -4.65, "asymmetry": 0.61, "Vzz_axis": "at 20° to its shortest bond (to Sn)", "isotope": "139La", "quadrupole_coupling_size_MHz": 23.2, "highest_NQR_line_MHz": 4.77}, "Ni": {"Vzz_1e21_V_per_m2": 5.73, "asymmetry": 0.08, "isotope": "61Ni", "quadrupole_coupling_size_MHz": 22.4, "highest_NQR_line_MHz": 11.2}, "Sn1": {"Vzz_1e21_V_per_m2": 12.8, "asymmetry": 0.1}, "Sn2": {"Vzz_1e21_V_per_m2": 18.1, "asymmetry": 0.29}}}, "structure": {"cell": {"a": 11.703, "b": 4.461, "c": 11.912, "beta": 117.7}, "sites": [["La", "4i", 0.0915, 0, 0.3898], ["La", "4i", 0.298, 0, 0.8556], ["Ni", "4i", 0.4443, 0, 0.1983], ["Sn", "4i", 0.0488, 0, 0.9095], ["Sn", "4i", 0.3737, 0, 0.3782]], "relaxed_in": "r²SCAN", "starting_structure": "a calculated one from the Alexandria database"}, "ground_state": {"method": "r²SCAN", "program": "our DFT code", "energy_above_hull_meV_per_atom": 31, "magnetic_order": "none"}, "notes_on_the_results": {"notes": ["At Ni, Sn1 and Sn2, a coarser mesh of k-points may change the gradient by up to a quarter, or by 0.04 × 10²¹ V/m² where it is small."]}, "run_times": {"this_property": ["Our DFT code, r²SCAN single point with electric field gradients, 2 runs (10 atoms): 29 s (810 k-points) and 50 s (1,512 k-points) on 16 vCPUs (AMD EPYC)."]}}